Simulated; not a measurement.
{"formula": "MnTaWO6", "space_group": "P4_2nm", "property": "electric field gradients and quadrupole couplings", "method": {"name": "r²SCAN+U (U = 1.7 eV on Mn and 3 eV on W)", "program": "dft", "known_error": "In our tests on 74 crystals, none a known magnet or with a U, 83 quadrupole couplings lay typically 10% from the measured ones, but small ones can be far off, and in four salts with nearly degenerate d orbitals Fe's Mössbauer splittings were mostly 1.6 to 3 times too large."}, "notes": ["The gradients are for atoms at rest. Vzz is the tensor's principal value of largest size. A coupling is the size of eQVzz/h, for the isotope's tabulated quadrupole moment Q (Stone, IAEA, INDC(NDS)-0833, 2021). A site's number counts its element's sites in the structure's order.", "Spin–orbit coupling is left out, which can move the gradients at and beside Ta and W. In our tests it moved some heavy elements' by next to nothing, and Bi's in Bi₂Se₃ by over half.", "We haven't compared a gradient at W with measurement, so the known error doesn't cover it.", "The gradients are those of the magnetic state, whose order, uneven filling of the orbitals or slight distortion can give a site a gradient or an asymmetry that the structure's symmetry forbids. Where it makes a site's atoms differ, the largest is given. An NQR line leaves out the hyperfine field of that order, which would split it.", "The remaining notes are on the crystal's structure and ground state.", "The gap in r²SCAN+U may be too narrow, but a U on Mo or W can also open a gap in a crystal that is really a metal.", "The magnetic orders were compared without spin–orbit coupling, which is strong on W, and can change which is lowest.", "r²SCAN+U can choose the wrong magnetic order, or give one to a crystal that really has none."], "caution": "Some of these results are doubtful; see the notes after them.", "values": {"sites": {"Mn": {"Vzz_1e21_V_per_m2": -4.34, "asymmetry": 0.54, "Vzz_axis": "at right angles to c (towards a neighbouring O)", "isotope": "55Mn", "quadrupole_coupling_size_MHz": 34.6, "highest_NQR_line_MHz": 9.88}, "Ta": {"Vzz_1e21_V_per_m2": -22.9, "asymmetry": 0.95, "isotope": "181Ta", "quadrupole_coupling_size_MHz": 1754, "highest_NQR_line_MHz": 339}, "W": {"Vzz_1e21_V_per_m2": -6.12, "asymmetry": 0.06}, "O1": {"Vzz_1e21_V_per_m2": 3.03, "asymmetry": 0.39, "isotope": "17O", "quadrupole_coupling_size_MHz": 1.88, "highest_NQR_line_MHz": 0.548}, "O2": {"Vzz_1e21_V_per_m2": -3.18, "asymmetry": 0.87, "isotope": "17O", "quadrupole_coupling_size_MHz": 1.97, "highest_NQR_line_MHz": 0.532}, "O3": {"Vzz_1e21_V_per_m2": -3.48, "asymmetry": 0.54, "isotope": "17O", "quadrupole_coupling_size_MHz": 2.16, "highest_NQR_line_MHz": 0.616}}}, "structure": {"cell": {"a": 4.717, "c": 9.438}, "sites": [["Mn", "2a", 0, 0, 0], ["Ta", "2a", 0, 0, 0.3395], ["W", "2a", 0, 0, 0.6681], ["O", "4c", 0.1873, 0.1873, 0.5009], ["O", "4c", 0.2081, 0.2081, 0.8233], ["O", "4c", 0.2141, 0.2141, 0.1831]], "relaxed_in": "r²SCAN+U (U = 1.7 eV on Mn and 3 eV on W)", "starting_structure": "a calculated one from the Alexandria database"}, "ground_state": {"method": "r²SCAN+U", "program": "dft", "energy_above_hull_meV_per_atom": 28, "magnetic_order": "antiferromagnetic"}, "notes_on_the_results": {"notes": ["By Löwdin's projections, Mn's d orbitals hold 5.19 electrons, and dxy + dx²−y² − (dxz + dyz)/2 − dz² is −0.02, with z along the axis of Vzz. These counts move charge from anions to cations, so they compare only between sites with like neighbours, and to about 0.03 electron. A positive imbalance makes Vzz more positive, but uneven p orbitals, which aren't counted, often outweigh it.", "Where the asymmetry is near 1, Vzz's sign and axis say little.", "The remaining notes are on the crystal's structure and ground state.", "The electrons with a U may settle in several states, and this is the lowest that a search found in this cell.", "The ground state's band edges weren't searched for again with spin–orbit coupling, so its gap with that may be too wide."]}, "run_times": {"this_property": ["r²SCAN+U single point with electric field gradients (36 atoms, 100 k-points, spin-polarised): 32 s on 16 vCPUs (AMD EPYC).", "r²SCAN+U single point (36 atoms, 100 k-points, spin-polarised): 41 s on 16 vCPUs (AMD EPYC).", "Together these used 19 vCPU-minutes."]}}